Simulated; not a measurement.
{"formula": "Hf5P2Te4", "space_group": "R-3m", "property": "one free layer's structure and bands, and the energy to peel it off the crystal", "method": {"name": "r²SCAN+rVV10", "program": "dft", "known_error": "In our tests its exfoliation energies lay within the wide scatter of measurements for three crystals and 35% under the one measurement for a fourth, and of gapless layers only graphene has been compared, whose work function it put 0.3 eV too low."}, "notes": ["The layer's values leave out spin–orbit coupling.", "The shortest contact between the crystal's layers is Te–Te.", "The layer was relaxed with about 14 Å of vacuum between its images, keeping its symmetry, and wasn't tested for distortions or unstable vibrations. Its cell is converged to about 0.3% by its stress, with any steps made between relaxations in fixed cells.", "The space group and the ground state are the bulk crystal's, as are the sizes of the errors in the later notes, though their warnings about the method hold for the layer too."], "caution": "Some of these results are doubtful; see the notes after them.", "structure": {"free_layer": {"layer_group_in_its_standard_setting": "p-3m1", "cell": {"a": 3.774, "b": 3.774, "gamma": 120.0}, "columns": ["element", "x", "y", "height_Å"], "atoms": [["Hf", 0.6667, 0.3333, -6.626], ["Hf", 0.0, 0.0, -3.897], ["Hf", 0.0, 0.0, 0.0], ["Hf", 0.0, 0.0, 3.897], ["Hf", 0.3333, 0.6667, 6.626], ["P", 0.3333, 0.6667, -5.234], ["P", 0.6667, 0.3333, 5.234], ["Te", 0.0, 0.0, -8.499], ["Te", 0.6667, 0.3333, -1.891], ["Te", 0.3333, 0.6667, 1.891], ["Te", 0.0, 0.0, 8.499]], "relaxed_in": "r²SCAN+rVV10"}, "bulk_crystal": {"cell": {"a": 3.774, "c": 61.148}, "sites": [["Hf", "3a", 0, 0, 0], ["Hf", "6c", 0, 0, 0.0638], ["Hf", "6c", 0, 0, 0.4418], ["P", "6c", 0, 0, 0.2477], ["Te", "6c", 0, 0, 0.139], ["Te", "6c", 0, 0, 0.3642]], "relaxed_in": "r²SCAN+rVV10", "starting_structure": "a guess, made by putting other elements into another crystal's structure, and relaxing or resizing it with learned potentials"}}, "values": {"exfoliation_energy_meV_per_Å2": 22.8, "exfoliation_energy_meV_per_atom": 26, "exfoliation_energy_from_a_better_stacking_meV_per_Å2": 23.1, "layer_band_gap_eV": 0.0, "layer_states_at_fermi_level_per_eV_per_atom": 0.24, "layer_work_function_eV": 5.14, "layer_magnetic_order": "none", "layer_thickness_between_outermost_nuclei_Å": 17.0, "layer_strain_when_freed_percent": 0.0, "layer_spacing_in_the_crystal_Å": 20.38, "shortest_contact_between_layers_Å": 4.02}, "ground_state": {"method": "r²SCAN+rVV10", "program": "dft", "energy_above_hull_meV_per_atom": 45, "magnetic_order": "none"}, "notes_on_the_results": {"notes": ["By an estimate from runs of rigid layers, the crystal would gain 0.2 meV/Å² by sliding its layers to another stacking."]}, "run_times": {"this_property": ["r²SCAN+rVV10 single point, 8 runs (11 atoms): from 6 s (225 k-points, cell with vacuum) to 35 s (900 k-points) on 16 vCPUs (AMD EPYC), summing to 2.2 min.", "r²SCAN+rVV10 relaxation in a fixed cell, 2 runs (11 atoms, 225 k-points, cell with vacuum, 4 steps): 9 to 12 s each on 16 vCPUs (AMD EPYC).", "r²SCAN+rVV10 single point with band energies (11 atoms, 225 k-points, bands at 121 k-points, cell with vacuum): 19 s on 16 vCPUs (AMD EPYC).", "Together these used 46 vCPU-minutes."]}}